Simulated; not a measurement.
{"formula": "SrGeO3", "space_group": "C2/c", "property": "shifts of the vibrations at Γ with pressure", "method": {"name": "harmonic modes at Γ, from force constants by perturbation theory in r²SCAN, in cells with 2% less and more volume, with the shape and atoms relaxed", "program": "The DFT code, with our own scripts for the modes and their slopes", "known_error": "In our tests on 14 insulators without moments, half of 62 measured slopes, all under 10 cm⁻¹ per GPa, were met within 0.4, and nine in ten within 1.1."}, "notes": ["A Grüneisen parameter is −d ln ν/d ln V, and a slope is that times the frequency over the bulk modulus, both at zero pressure and 0 K.", "In our tests, two codes' Grüneisen parameters differed by up to 0.15 for lines above 170 cm⁻¹, and mostly by up to 0.4 for those from 90 to 150, and none under 90 was compared. For a line near 90 cm⁻¹ that pressure softens fast, they were −5.9 and −4.4.", "Polar modes are taken at their transverse frequencies.", "The cell's angles change too, so the axes' changes needn't add up to the volume's.", "The remaining notes are on the crystal's structure and ground state.", "The gap in r²SCAN is typically 20 to 30% too narrow, by our tests."], "structure": {"cell": {"a": 12.563, "b": 7.273, "c": 11.265, "beta": 111.34}, "sites": [["Sr", "4c", 0.25, 0.25, 0], ["Sr", "8f", 0.0858, 0.2437, 0.4993], ["Ge", "4e", 0, 0.8433, 0.25], ["Ge", "8f", 0.1295, 0.4525, 0.2464], ["O", "4e", 0, 0.3505, 0.25], ["O", "8f", 0.0506, 0.0612, 0.899], ["O", "8f", 0.1161, 0.3011, 0.7486], ["O", "8f", 0.1252, 0.4067, 0.0951], ["O", "8f", 0.2277, 0.4038, 0.3944]], "relaxed_in": "r²SCAN", "starting_structure": "a measured one from the Crystallography Open Database"}, "values": {"highest_mode_slope_cm-1_per_GPa": 6.9, "highest_mode_gruneisen_parameter": 0.53, "least_gruneisen_parameter_of_modes_from_50_cm-1": 0.07, "modes": [{"frequency_cm-1": 80, "symmetry": "Bu", "allowed_in": "infrared", "gruneisen_parameter": 2.2, "slope_cm-1_per_GPa": 2.6, "kinetic_energy_and_motion": "Sr 74%, O 16%"}, {"frequency_cm-1": 86, "symmetry": "Au", "allowed_in": "infrared", "gruneisen_parameter": 1.1, "slope_cm-1_per_GPa": 1.4, "kinetic_energy_and_motion": "Sr 87%"}, {"frequency_cm-1": 93, "symmetry": "Bg", "allowed_in": "Raman", "gruneisen_parameter": 2.7, "slope_cm-1_per_GPa": 3.7, "kinetic_energy_and_motion": "Ge 49%, O 44%; turns Ge₃O₉ groups"}, {"frequency_cm-1": 100, "symmetry": "Bu", "allowed_in": "infrared", "gruneisen_parameter": 1.7, "slope_cm-1_per_GPa": 2.5, "kinetic_energy_and_motion": "Ge 47%, O 34%, Sr 19%; turns Ge₃O₉ groups"}, {"frequency_cm-1": 101, "symmetry": "Ag", "allowed_in": "Raman", "gruneisen_parameter": 2.0, "slope_cm-1_per_GPa": 3.0, "kinetic_energy_and_motion": "Ge 56%, O 23%, Sr 21%; shifts Ge₃O₉ groups"}, {"frequency_cm-1": 101, "symmetry": "Au", "allowed_in": "infrared", "gruneisen_parameter": 2.9, "slope_cm-1_per_GPa": 4.3, "kinetic_energy_and_motion": "Sr 68%, O 21%"}, {"frequency_cm-1": 102, "symmetry": "Bg", "allowed_in": "Raman", "gruneisen_parameter": 1.3, "slope_cm-1_per_GPa": 1.9, "kinetic_energy_and_motion": "Ge 54%, O 24%, Sr 22%; shifts Ge₃O₉ groups"}, {"frequency_cm-1": 111, "symmetry": "Bg", "allowed_in": "Raman", "gruneisen_parameter": 1.9, "slope_cm-1_per_GPa": 3.0, "kinetic_energy_and_motion": "Sr 50%, O 26%, Ge 24%"}, {"frequency_cm-1": 111, "symmetry": "Bu", "allowed_in": "infrared", "gruneisen_parameter": 1.1, "slope_cm-1_per_GPa": 1.8, "kinetic_energy_and_motion": "Sr 79%"}, {"frequency_cm-1": 114, "symmetry": "Au", "allowed_in": "infrared", "gruneisen_parameter": 2.1, "slope_cm-1_per_GPa": 3.5, "kinetic_energy_and_motion": "Sr 66%, O 22%"}, {"frequency_cm-1": 114, "symmetry": "Bu", "allowed_in": "infrared", "gruneisen_parameter": 2.2, "slope_cm-1_per_GPa": 3.6, "kinetic_energy_and_motion": "Sr 80%"}, {"frequency_cm-1": 116, "symmetry": "Ag", "allowed_in": "Raman", "gruneisen_parameter": 1.2, "slope_cm-1_per_GPa": 2.0, "kinetic_energy_and_motion": "Sr 79%"}, {"frequency_cm-1": 123, "symmetry": "Ag", "allowed_in": "Raman", "gruneisen_parameter": 1.5, "slope_cm-1_per_GPa": 2.6, "kinetic_energy_and_motion": "Sr 65%, Ge 20%"}, {"frequency_cm-1": 124, "symmetry": "Bg", "allowed_in": "Raman", "gruneisen_parameter": 1.8, "slope_cm-1_per_GPa": 3.2, "kinetic_energy_and_motion": "Sr 89%"}, {"frequency_cm-1": 125, "symmetry": "Bu", "allowed_in": "infrared", "gruneisen_parameter": 2.3, "slope_cm-1_per_GPa": 4.3, "kinetic_energy_and_motion": "Sr 73%, Ge 15%"}, {"frequency_cm-1": 126, "symmetry": "Au", "allowed_in": "infrared", "gruneisen_parameter": 1.8, "slope_cm-1_per_GPa": 3.4, "kinetic_energy_and_motion": "Sr 65%, O 28%"}, {"frequency_cm-1": 138, "symmetry": "Au", "allowed_in": "infrared", "gruneisen_parameter": 2.1, "slope_cm-1_per_GPa": 4.2, "kinetic_energy_and_motion": "Sr 57%, O 39%"}, {"frequency_cm-1": 141, "symmetry": "Bu", "allowed_in": "infrared", "gruneisen_parameter": 2.2, "slope_cm-1_per_GPa": 4.6, "kinetic_energy_and_motion": "O 65%, Ge 18%, Sr 17%"}, {"frequency_cm-1": 145, "symmetry": "Ag", "allowed_in": "Raman", "gruneisen_parameter": 1.7, "slope_cm-1_per_GPa": 3.5, "kinetic_energy_and_motion": "Sr 73%"}, {"frequency_cm-1": 146, "symmetry": "Bg", "allowed_in": "Raman", "gruneisen_parameter": 2.5, "slope_cm-1_per_GPa": 5.3, "kinetic_energy_and_motion": "O 80%, Sr 16%; bends Ge₃O₉ groups"}, {"frequency_cm-1": 148, "symmetry": "Au", "allowed_in": "infrared", "gruneisen_parameter": 2.4, "slope_cm-1_per_GPa": 5.1, "kinetic_energy_and_motion": "O 46%, Ge 29%, Sr 25%"}, {"frequency_cm-1": 150, "symmetry": "Bg", "allowed_in": "Raman", "gruneisen_parameter": 1.5, "slope_cm-1_per_GPa": 3.4, "kinetic_energy_and_motion": "Ge 56%, O 33%; shifts Ge₃O₉ groups"}, {"frequency_cm-1": 152, "symmetry": "Ag", "allowed_in": "Raman", "gruneisen_parameter": 2.2, "slope_cm-1_per_GPa": 4.9, "kinetic_energy_and_motion": "O 48%, Sr 29%, Ge 24%; turns Ge₃O₉ groups"}, {"frequency_cm-1": 156, "symmetry": "Bg", "allowed_in": "Raman", "gruneisen_parameter": 1.6, "slope_cm-1_per_GPa": 3.7, "kinetic_energy_and_motion": "Sr 66%, Ge 17%, O 16%"}, {"frequency_cm-1": 157, "symmetry": "Bu", "allowed_in": "infrared", "gruneisen_parameter": 1.8, "slope_cm-1_per_GPa": 4.0, "kinetic_energy_and_motion": "Sr 51%, O 32%, Ge 17%"}, {"frequency_cm-1": 159, "symmetry": "Au", "allowed_in": "infrared", "gruneisen_parameter": 2.0, "slope_cm-1_per_GPa": 4.8, "kinetic_energy_and_motion": "Sr 62%, O 20%, Ge 18%"}, {"frequency_cm-1": 159, "symmetry": "Ag", "allowed_in": "Raman", "gruneisen_parameter": 2.2, "slope_cm-1_per_GPa": 5.2, "kinetic_energy_and_motion": "O 90%; bends Ge₃O₉ groups"}, {"frequency_cm-1": 160, "symmetry": "Bg", "allowed_in": "Raman", "gruneisen_parameter": 1.5, "slope_cm-1_per_GPa": 3.5, "kinetic_energy_and_motion": "O 45%, Ge 38%, Sr 18%; turns Ge₃O₉ groups"}, {"frequency_cm-1": 166, "symmetry": "Bu", "allowed_in": "infrared", "gruneisen_parameter": 2.1, "slope_cm-1_per_GPa": 5.1, "kinetic_energy_and_motion": "O 59%, Sr 26%, Ge 15%; bends Ge₃O₉ groups"}, {"frequency_cm-1": 183, "symmetry": "Au", "allowed_in": "infrared", "gruneisen_parameter": 1.18, "slope_cm-1_per_GPa": 3.1, "kinetic_energy_and_motion": "Sr 98%"}, {"frequency_cm-1": 183, "symmetry": "Bu", "allowed_in": "infrared", "gruneisen_parameter": 1.34, "slope_cm-1_per_GPa": 3.6, "kinetic_energy_and_motion": "Sr 46%, O 37%, Ge 17%"}, {"frequency_cm-1": 194, "symmetry": "Bu", "allowed_in": "infrared", "gruneisen_parameter": 3.07, "slope_cm-1_per_GPa": 8.7, "kinetic_energy_and_motion": "O 82%; bends Ge₃O₉ groups"}, {"frequency_cm-1": 196, "symmetry": "Au", "allowed_in": "infrared", "gruneisen_parameter": 0.45, "slope_cm-1_per_GPa": 1.3, "kinetic_energy_and_motion": "Ge 56%, O 32%; bends Ge₃O₉ groups"}, {"frequency_cm-1": 197, "symmetry": "Bg", "allowed_in": "Raman", "gruneisen_parameter": 0.39, "slope_cm-1_per_GPa": 1.1, "kinetic_energy_and_motion": "Ge 56%, O 34%; bends Ge₃O₉ groups"}, {"frequency_cm-1": 199, "symmetry": "Bu", "allowed_in": "infrared", "gruneisen_parameter": 0.93, "slope_cm-1_per_GPa": 2.7, "kinetic_energy_and_motion": "Ge 47%, O 31%, Sr 21%; bends Ge₃O₉ groups"}, {"frequency_cm-1": 199, "symmetry": "Ag", "allowed_in": "Raman", "gruneisen_parameter": 0.8, "slope_cm-1_per_GPa": 2.3, "kinetic_energy_and_motion": "Ge 50%, O 34%, Sr 17%; bends Ge₃O₉ groups"}, {"frequency_cm-1": 206, "symmetry": "Bg", "allowed_in": "Raman", "gruneisen_parameter": 2.53, "slope_cm-1_per_GPa": 7.6, "kinetic_energy_and_motion": "O 93%; bends Ge₃O₉ groups"}, {"frequency_cm-1": 253, "symmetry": "Au", "allowed_in": "infrared", "gruneisen_parameter": 0.99, "slope_cm-1_per_GPa": 3.7, "kinetic_energy_and_motion": "O 57%, Ge 40%; bends Ge₃O₉ groups"}, {"frequency_cm-1": 256, "symmetry": "Ag", "allowed_in": "Raman", "gruneisen_parameter": 1.12, "slope_cm-1_per_GPa": 4.2, "kinetic_energy_and_motion": "O 54%, Ge 42%; bends Ge₃O₉ groups"}, {"frequency_cm-1": 261, "symmetry": "Au", "allowed_in": "infrared", "gruneisen_parameter": 0.9, "slope_cm-1_per_GPa": 3.4, "kinetic_energy_and_motion": "O 98%; bends Ge₃O₉ groups"}, {"frequency_cm-1": 263, "symmetry": "Ag", "allowed_in": "Raman", "gruneisen_parameter": 0.95, "slope_cm-1_per_GPa": 3.6, "kinetic_energy_and_motion": "O 97%; bends Ge₃O₉ groups"}, {"frequency_cm-1": 266, "symmetry": "Bu", "allowed_in": "infrared", "gruneisen_parameter": 0.59, "slope_cm-1_per_GPa": 2.3, "kinetic_energy_and_motion": "O 89%; bends Ge₃O₉ groups"}, {"frequency_cm-1": 271, "symmetry": "Au", "allowed_in": "infrared", "gruneisen_parameter": 0.77, "slope_cm-1_per_GPa": 3.0, "kinetic_energy_and_motion": "O 85%; bends Ge₃O₉ groups"}, {"frequency_cm-1": 275, "symmetry": "Ag", "allowed_in": "Raman", "gruneisen_parameter": 0.87, "slope_cm-1_per_GPa": 3.5, "kinetic_energy_and_motion": "O 95%; bends Ge₃O₉ groups"}, {"frequency_cm-1": 277, "symmetry": "Au", "allowed_in": "infrared", "gruneisen_parameter": 1.34, "slope_cm-1_per_GPa": 5.4, "kinetic_energy_and_motion": "O 76%, Ge 17%; bends Ge₃O₉ groups"}, {"frequency_cm-1": 277, "symmetry": "Bu", "allowed_in": "infrared", "gruneisen_parameter": 1.36, "slope_cm-1_per_GPa": 5.5, "kinetic_energy_and_motion": "O 74%, Ge 19%; bends Ge₃O₉ groups"}, {"frequency_cm-1": 284, "symmetry": "Bg", "allowed_in": "Raman", "gruneisen_parameter": 0.72, "slope_cm-1_per_GPa": 3.0, "kinetic_energy_and_motion": "O 92%; bends Ge₃O₉ groups"}, {"frequency_cm-1": 293, "symmetry": "Bg", "allowed_in": "Raman", "gruneisen_parameter": 1.0, "slope_cm-1_per_GPa": 4.3, "kinetic_energy_and_motion": "O 79%, Ge 19%; bends Ge₃O₉ groups"}, {"frequency_cm-1": 294, "symmetry": "Ag", "allowed_in": "Raman", "gruneisen_parameter": 1.09, "slope_cm-1_per_GPa": 4.7, "kinetic_energy_and_motion": "O 82%, Ge 15%; bends Ge₃O₉ groups"}, {"frequency_cm-1": 302, "symmetry": "Bu", "allowed_in": "infrared", "gruneisen_parameter": 0.65, "slope_cm-1_per_GPa": 2.9, "kinetic_energy_and_motion": "O 87%; bends Ge₃O₉ groups"}, {"frequency_cm-1": 308, "symmetry": "Bg", "allowed_in": "Raman", "gruneisen_parameter": 0.58, "slope_cm-1_per_GPa": 2.6, "kinetic_energy_and_motion": "O 71%, Ge 28%; bends Ge₃O₉ groups"}, {"frequency_cm-1": 309, "symmetry": "Bu", "allowed_in": "infrared", "gruneisen_parameter": 0.39, "slope_cm-1_per_GPa": 1.8, "kinetic_energy_and_motion": "O 67%, Ge 32%; bends Ge₃O₉ groups"}, {"frequency_cm-1": 312, "symmetry": "Ag", "allowed_in": "Raman", "gruneisen_parameter": 0.53, "slope_cm-1_per_GPa": 2.4, "kinetic_energy_and_motion": "O 91%; bends Ge₃O₉ groups"}, {"frequency_cm-1": 318, "symmetry": "Au", "allowed_in": "infrared", "gruneisen_parameter": 0.74, "slope_cm-1_per_GPa": 3.4, "kinetic_energy_and_motion": "O 92%; bends Ge₃O₉ groups"}, {"frequency_cm-1": 321, "symmetry": "Bg", "allowed_in": "Raman", "gruneisen_parameter": 0.66, "slope_cm-1_per_GPa": 3.1, "kinetic_energy_and_motion": "O 91%; bends Ge₃O₉ groups"}, {"frequency_cm-1": 344, "symmetry": "Au", "allowed_in": "infrared", "gruneisen_parameter": 0.07, "slope_cm-1_per_GPa": 0.3, "kinetic_energy_and_motion": "O 52%, Ge 47%; bends Ge₃O₉ groups"}, {"frequency_cm-1": 345, "symmetry": "Ag", "allowed_in": "Raman", "gruneisen_parameter": 0.11, "slope_cm-1_per_GPa": 0.6, "kinetic_energy_and_motion": "O 53%, Ge 47%; bends Ge₃O₉ groups"}, {"frequency_cm-1": 370, "symmetry": "Au", "allowed_in": "infrared", "gruneisen_parameter": 0.83, "slope_cm-1_per_GPa": 4.5, "kinetic_energy_and_motion": "O 84%; bends Ge₃O₉ groups"}, {"frequency_cm-1": 371, "symmetry": "Bg", "allowed_in": "Raman", "gruneisen_parameter": 0.83, "slope_cm-1_per_GPa": 4.5, "kinetic_energy_and_motion": "O 83%, Ge 15%; bends Ge₃O₉ groups"}, {"frequency_cm-1": 387, "symmetry": "Ag", "allowed_in": "Raman", "gruneisen_parameter": 0.84, "slope_cm-1_per_GPa": 4.7, "kinetic_energy_and_motion": "O 84%; bends Ge₃O₉ groups"}, {"frequency_cm-1": 387, "symmetry": "Bu", "allowed_in": "infrared", "gruneisen_parameter": 0.82, "slope_cm-1_per_GPa": 4.6, "kinetic_energy_and_motion": "O 85%; bends Ge₃O₉ groups"}, {"frequency_cm-1": 397, "symmetry": "Bu", "allowed_in": "infrared", "gruneisen_parameter": 0.58, "slope_cm-1_per_GPa": 3.3, "kinetic_energy_and_motion": "O 75%, Ge 23%; bends Ge₃O₉ groups"}, {"frequency_cm-1": 430, "symmetry": "Bg", "allowed_in": "Raman", "gruneisen_parameter": 0.66, "slope_cm-1_per_GPa": 4.2, "kinetic_energy_and_motion": "O 89%; bends Ge₃O₉ groups"}, {"frequency_cm-1": 465, "symmetry": "Au", "allowed_in": "infrared", "gruneisen_parameter": 0.28, "slope_cm-1_per_GPa": 1.9, "kinetic_energy_and_motion": "O 98%; stretches Ge–O symmetrically"}, {"frequency_cm-1": 467, "symmetry": "Ag", "allowed_in": "Raman", "gruneisen_parameter": 0.28, "slope_cm-1_per_GPa": 1.9, "kinetic_energy_and_motion": "O 98%; stretches Ge–O symmetrically"}, {"frequency_cm-1": 491, "symmetry": "Ag", "allowed_in": "Raman", "gruneisen_parameter": 0.41, "slope_cm-1_per_GPa": 2.9, "kinetic_energy_and_motion": "O 58%, Ge 41%; stretches Ge–O"}, {"frequency_cm-1": 491, "symmetry": "Bu", "allowed_in": "infrared", "gruneisen_parameter": 0.36, "slope_cm-1_per_GPa": 2.6, "kinetic_energy_and_motion": "O 58%, Ge 41%; stretches Ge–O"}, {"frequency_cm-1": 495, "symmetry": "Au", "allowed_in": "infrared", "gruneisen_parameter": 0.41, "slope_cm-1_per_GPa": 2.9, "kinetic_energy_and_motion": "O 60%, Ge 40%; stretches Ge–O"}, {"frequency_cm-1": 495, "symmetry": "Bg", "allowed_in": "Raman", "gruneisen_parameter": 0.37, "slope_cm-1_per_GPa": 2.7, "kinetic_energy_and_motion": "O 59%, Ge 40%; stretches Ge–O"}, {"frequency_cm-1": 731, "symmetry": "Bu", "allowed_in": "infrared", "gruneisen_parameter": 0.39, "slope_cm-1_per_GPa": 4.1, "kinetic_energy_and_motion": "O 89%; stretches Ge–O"}, {"frequency_cm-1": 735, "symmetry": "Bg", "allowed_in": "Raman", "gruneisen_parameter": 0.41, "slope_cm-1_per_GPa": 4.4, "kinetic_energy_and_motion": "O 89%; stretches Ge–O"}, {"frequency_cm-1": 739, "symmetry": "Ag", "allowed_in": "Raman", "gruneisen_parameter": 0.41, "slope_cm-1_per_GPa": 4.4, "kinetic_energy_and_motion": "O 89%; stretches Ge–O"}, {"frequency_cm-1": 740, "symmetry": "Au", "allowed_in": "infrared", "gruneisen_parameter": 0.4, "slope_cm-1_per_GPa": 4.3, "kinetic_energy_and_motion": "O 89%; stretches Ge–O"}, {"frequency_cm-1": 756, "symmetry": "Bu", "allowed_in": "infrared", "gruneisen_parameter": 0.5, "slope_cm-1_per_GPa": 5.5, "kinetic_energy_and_motion": "O 93%; stretches Ge–O antisymmetrically"}, {"frequency_cm-1": 757, "symmetry": "Bg", "allowed_in": "Raman", "gruneisen_parameter": 0.5, "slope_cm-1_per_GPa": 5.5, "kinetic_energy_and_motion": "O 93%; stretches Ge–O antisymmetrically"}, {"frequency_cm-1": 807, "symmetry": "Ag", "allowed_in": "Raman", "gruneisen_parameter": 0.43, "slope_cm-1_per_GPa": 5.0, "kinetic_energy_and_motion": "O 91%; stretches Ge–O"}, {"frequency_cm-1": 811, "symmetry": "Au", "allowed_in": "infrared", "gruneisen_parameter": 0.42, "slope_cm-1_per_GPa": 5.0, "kinetic_energy_and_motion": "O 93%; stretches Ge–O symmetrically"}, {"frequency_cm-1": 815, "symmetry": "Bu", "allowed_in": "infrared", "gruneisen_parameter": 0.52, "slope_cm-1_per_GPa": 6.2, "kinetic_energy_and_motion": "O 77%, Ge 23%; stretches Ge–O antisymmetrically"}, {"frequency_cm-1": 826, "symmetry": "Au", "allowed_in": "infrared", "gruneisen_parameter": 0.53, "slope_cm-1_per_GPa": 6.4, "kinetic_energy_and_motion": "O 79%, Ge 21%; stretches Ge–O antisymmetrically"}, {"frequency_cm-1": 833, "symmetry": "Bg", "allowed_in": "Raman", "gruneisen_parameter": 0.52, "slope_cm-1_per_GPa": 6.3, "kinetic_energy_and_motion": "O 79%, Ge 21%; stretches Ge–O antisymmetrically"}, {"frequency_cm-1": 834, "symmetry": "Ag", "allowed_in": "Raman", "gruneisen_parameter": 0.56, "slope_cm-1_per_GPa": 6.8, "kinetic_energy_and_motion": "O 81%, Ge 19%; stretches Ge–O antisymmetrically"}, {"frequency_cm-1": 835, "symmetry": "Bu", "allowed_in": "infrared", "gruneisen_parameter": 0.52, "slope_cm-1_per_GPa": 6.4, "kinetic_energy_and_motion": "O 82%, Ge 18%; stretches Ge–O antisymmetrically"}, {"frequency_cm-1": 843, "symmetry": "Bg", "allowed_in": "Raman", "gruneisen_parameter": 0.46, "slope_cm-1_per_GPa": 5.6, "kinetic_energy_and_motion": "O 96%; stretches Ge–O"}, {"frequency_cm-1": 844, "symmetry": "Bu", "allowed_in": "infrared", "gruneisen_parameter": 0.49, "slope_cm-1_per_GPa": 6.0, "kinetic_energy_and_motion": "O 93%; stretches Ge–O"}, {"frequency_cm-1": 845, "symmetry": "Ag", "allowed_in": "Raman", "gruneisen_parameter": 0.43, "slope_cm-1_per_GPa": 5.4, "kinetic_energy_and_motion": "O 98%; stretches Ge–O"}, {"frequency_cm-1": 846, "symmetry": "Au", "allowed_in": "infrared", "gruneisen_parameter": 0.45, "slope_cm-1_per_GPa": 5.5, "kinetic_energy_and_motion": "O 97%; stretches Ge–O"}, {"frequency_cm-1": 895, "symmetry": "Bg", "allowed_in": "Raman", "gruneisen_parameter": 0.53, "slope_cm-1_per_GPa": 6.9, "kinetic_energy_and_motion": "O 76%, Ge 24%; stretches Ge–O antisymmetrically"}], "bulk_modulus_GPa": 68, "percent_change_of_axes_for_1_percent_of_volume": {"a": 0.44, "b": 0.46, "c": 0.14}}, "measured": ["Measured on SrGeO3 (Pm-3m): bulk modulus 203 GPa (powder, synchrotron X-ray diffraction at 22-55 GPa)."], "ground_state": {"method": "r²SCAN", "program": "dft", "energy_above_hull_meV_per_atom": 0, "magnetic_order": "none"}, "notes_on_the_results": {"notes": ["A separate calculation of its harmonic spectrum, by frozen waves, found no imaginary mode at its own wavevectors."]}, "run_times": {"this_property": ["r²SCAN relaxation in a fixed cell, 7 runs (30 atoms, 75 k-points): from 23 s (3 steps) to 52 s (6 steps) on 16 vCPUs (AMD EPYC), summing to 4.1 min.", "r²SCAN DFPT Γ-point phonons with their ground state, 3 runs (30 atoms, 24 k-points): 81 s to 2.4 min each on 16 vCPUs (AMD EPYC), summing to 5.3 min.", "Together these used 2.5 vCPU-hours."]}}